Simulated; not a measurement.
{"formula": "Sr2SnO4", "space_group": "Cmce", "property": "shifts of the vibrations at Γ with pressure", "method": {"name": "harmonic modes at Γ, from force constants by perturbation theory in r²SCAN, in cells with 2% less and more volume, with the shape and atoms relaxed", "program": "The DFT code, with our own scripts for the modes and their slopes", "known_error": "In our tests on 14 insulators without moments, half of 62 measured slopes, all under 10 cm⁻¹ per GPa, were met within 0.4, and nine in ten within 1.1."}, "notes": ["A Grüneisen parameter is −d ln ν/d ln V, and a slope is that times the frequency over the bulk modulus, both at zero pressure and 0 K.", "Under 50 cm⁻¹ neither a Grüneisen parameter nor a slope counts as a value, since a small error in the forces can change them much.", "In our tests, two codes' Grüneisen parameters differed by up to 0.15 for lines above 170 cm⁻¹, and mostly by up to 0.4 for those from 90 to 150, and none under 90 was compared. For a line near 90 cm⁻¹ that pressure softens fast, they were −5.9 and −4.4.", "Polar modes are taken at their transverse frequencies.", "Wavevectors q are in the reciprocal axes of the conventional cell.", "The values leave out spin–orbit coupling.", "The remaining notes are on the crystal's structure and ground state.", "The gap in r²SCAN is typically 20 to 30% too narrow, by our tests."], "caution": "Some of these results are doubtful; see the notes after them.", "structure": {"cell": {"a": 5.718, "b": 12.535, "c": 5.807}, "sites": [["Sr", "8f", 0, 0.1469, 0.4873], ["Sn", "4a", 0, 0, 0], ["O", "8e", 0.25, 0.4833, 0.25], ["O", "8f", 0, 0.1628, 0.0468]], "relaxed_in": "r²SCAN", "starting_structure": "a calculated one from the Materials Project"}, "values": {"highest_mode_slope_cm-1_per_GPa": 10.6, "highest_mode_gruneisen_parameter": 1.71, "least_gruneisen_parameter_of_modes_from_50_cm-1": 0.2, "modes": [{"frequency_cm-1": 19, "symmetry": "B1g", "allowed_in": "Raman", "gruneisen_parameter": null, "slope_cm-1_per_GPa": null, "kinetic_energy_and_motion": "O 64%, Sr 36%"}, {"frequency_cm-1": 124, "symmetry": "Ag", "allowed_in": "Raman", "gruneisen_parameter": 2.0, "slope_cm-1_per_GPa": 2.0, "kinetic_energy_and_motion": "Sr 83%, O 17%"}, {"frequency_cm-1": 141, "symmetry": "Ag", "allowed_in": "Raman", "gruneisen_parameter": 0.2, "slope_cm-1_per_GPa": 0.3, "kinetic_energy_and_motion": "O 71%, Sr 29%"}, {"frequency_cm-1": 211, "symmetry": "Ag", "allowed_in": "Raman", "gruneisen_parameter": 1.82, "slope_cm-1_per_GPa": 3.1, "kinetic_energy_and_motion": "Sr 88%"}, {"frequency_cm-1": 359, "symmetry": "Ag", "allowed_in": "Raman", "gruneisen_parameter": 0.59, "slope_cm-1_per_GPa": 1.7, "kinetic_energy_and_motion": "O 100%"}, {"frequency_cm-1": 395, "symmetry": "B3g", "allowed_in": "Raman", "gruneisen_parameter": 0.95, "slope_cm-1_per_GPa": 3.0, "kinetic_energy_and_motion": "O 100%"}, {"frequency_cm-1": 496, "symmetry": "B3g", "allowed_in": "Raman", "gruneisen_parameter": 1.7, "slope_cm-1_per_GPa": 6.8, "kinetic_energy_and_motion": "O 99%; stretches Sn–O"}, {"frequency_cm-1": 564, "symmetry": "B1g", "allowed_in": "Raman", "gruneisen_parameter": 2.62, "slope_cm-1_per_GPa": 12.0, "kinetic_energy_and_motion": "O 100%; stretches Sn–O"}, {"frequency_cm-1": 574, "symmetry": "Ag", "allowed_in": "Raman", "gruneisen_parameter": 1.15, "slope_cm-1_per_GPa": 5.4, "kinetic_energy_and_motion": "O 100%; stretches Sn–O"}, {"frequency_cm-1": 767, "symmetry": "B3g", "allowed_in": "Raman", "gruneisen_parameter": 1.71, "slope_cm-1_per_GPa": 10.6, "kinetic_energy_and_motion": "O 100%; stretches Sn–O"}], "other_modes_as_cm-1_and_gruneisen_parameter": [[81, 4.3], [101, 3.9], [120, 3.1], [125, 1.4], [126, 1.4], [138, 1.7], [151, 1.6], [167, 1.8], [180, 1.18], [183, 2.57], [189, 1.43], [202, 1.18], [215, 0.8], [230, 0.58], [252, 1.44], [257, 0.9], [260, 0.94], [272, 0.71], [276, 1.17], [283, 0.65], [327, 0.78], [346, 0.53], [356, 0.51]], "bulk_modulus_GPa": 124, "percent_change_of_axes_for_1_percent_of_volume": {"a": 0.39, "b": 0.26, "c": 0.35}}, "measured": ["Measured on Sr2SnO4 (I4/mmm): bulk modulus 122 GPa (powder, synchrotron XRD in a diamond anvil cell)."], "ground_state": {"method": "r²SCAN", "program": "dft", "energy_above_hull_meV_per_atom": 0, "magnetic_order": "none"}, "notes_on_the_results": {"notes": ["The line at 19 cm⁻¹ would turn imaginary within the range of volume, so its slope holds only close to the relaxed crystal.", "5 more frequencies, from 362 to 678 cm⁻¹, aren't listed.", "The lowest frequency is too near zero to tell whether the crystal would distort, since for such a vibration a real one under 20 cm⁻¹ can't be told from an imaginary one.", "Its harmonic spectrum, by frozen waves, has a mode of 53i cm⁻¹ at the zone-boundary point q = (1, 0, 0), so the crystal may distort at 0 K, and all of this is for the undistorted structure."]}, "run_times": {"this_property": ["r²SCAN relaxation in a fixed cell, 6 runs (14 atoms, 200 k-points): from 5 s (1 step) to 28 s (6 steps) on 16 vCPUs (AMD EPYC), summing to 88 s.", "r²SCAN DFPT Γ-point phonons with their ground state, 3 runs (14 atoms, 48 k-points): 1.8 to 2.3 min each on 16 vCPUs, summing to 6.2 min.", "Together these used 2.0 vCPU-hours."]}}